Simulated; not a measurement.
{"material": "amorphous SiO₂/largely crystalline HfO₂ with an oxide layer of 75% Te and 25% Zr", "family": "dipole layers between amorphous silica and largely crystalline hafnia", "design": {"dopant": "Te", "codopant": "Zr", "share": 25}, "added_cations_1e14_per_cm2": {"Te": 5.44, "Zr": 1.81}, "method": "Learned potentials made this structure. NEP89 quenched the two films, and PET-MAD relaxed them, and then, with every mass set to 25 u, melted the middle of the stack at 5000 K, held it at 3200 K for 4.5 ps, cooled it to 1400 K in 9 ps and then to 100 K, and relaxed it. r²SCAN at 500 eV (PAW, Γ point, dipole correction) then relaxed it for up to 12 steps, towards 0.12 eV/Å. Atoms tagged 0 stayed where the potentials put them, and those tagged 2 moved as one body. The undoped stacks' and crystalline oxides' values were calculated beforehand in the DFT code, with the same PAW files. A threshold shift is the vacuum step of a blank, which is the same stack with a layer of HfO₂, less this stack's.", "check_against_measurements": "This method missed its check: for six elements, differences between mean shifts were 0.32 V off, where 0.25 was allowed and predicting no change gives 0.44. That supports a large change's direction, and not its size. The other quantities are unchecked. No measured shift was compared for Te. No measured shift was compared for Zr.", "limits": "There is no silicon channel, gate metal or fixed charge, and the layer was put at the interface by hand. The potentials have no explicit long-range electrostatics. PET-MAD's energies favour large dipoles more than r²SCAN's do, so it probably exaggerates differences between layers. The slab's free faces can set its gap. The melt's height is fixed by an assumed volume for each oxide, which the added thickness mostly repeats.", "note": "This is one small glass. Its step scatters from glass to glass by 0.6 to 1.2 V, depending on the layer, so only the mean of many is a prediction. A state's shares are as the DFT code divides it among the atoms, and another division would give other shares.", "zero_of_the_shifts": "The blank only adds HfO₂ to HfO₂, which should shift nothing, yet its vacuum step lies 0.26 ± 0.05 V from that of the stack with no layer, for an unknown cause. So the zero of these shifts is unsure by about that much, and those from the blank were mostly more negative than the measured ones.", "threshold_shift_of_all_cells_V": {"mean": -0.697, "standard_error": 0.067, "cells": 126, "mean_from_the_stack_with_no_layer": -0.439}, "r2SCAN": {"vacuum_step_hafnia_less_silica_eV": -1.913, "slab_gap_eV": 3.345, "highest_filled_state_shares": {"O": 0.74, "Si": 0.01, "Hf": 0.03, "Te": 0.22, "Zr": 0.0}, "lowest_empty_state_shares": {"O": 0.44, "Si": 0.01, "Hf": 0.05, "Te": 0.48, "Zr": 0.02}, "threshold_shift_V": -0.091, "largest_force_left_eV_per_angstrom": 0.116, "dopants": {"Te": {"effective_coordination_number": 3.6, "oxygen_bond_angstrom": 1.953, "share_of_its_oxygens_on_Si": 0.23, "share_of_its_oxygens_on_Hf": 0.64}, "Zr": {"effective_coordination_number": 5.9, "oxygen_bond_angstrom": 2.119, "share_of_its_oxygens_on_Si": 0.31, "share_of_its_oxygens_on_Hf": 0.54}}, "Si_O_Si_bridges": 43, "oxygens_on_one_Si": 10, "O_O_bonds": 0}, "structure_from_the_learned_potentials": {"cell_angstrom": [10.5, 10.5, 31.0], "elements": "O O Si O Si Si Si O O O O Si O O O O O O O Si O Si O Si O Si Si O O Si O Si O O O O O Si O O Si O Si Si O O Si O O O O Si Si O O O Si O Si O O O O O O O O Si O Si Si O Hf O O Hf O Hf O O Hf O Hf O O O O O Hf Hf O O Hf O O O O Hf O O Hf O O O O O O O Hf Hf O O O O Hf O Hf O Hf Hf O O Hf Hf Hf O O Hf O O Hf O Hf O O O O Hf O Hf O O O O O Te Zr O O Te O Te O O O Te Te O O O O Zr Te O O O O O", "tags": "011100011011011010010101011011011011110001000101111110110001100010011101221111111222212112211211212112111122122121222221122211212222211122112121111111111111111111111111", "positions_angstrom": [[1.367, 3.552, 9.47], [9.303, 4.563, 12.764], [6.95, 4.8, 10.0], [3.344, 1.204, 13.984], [2.68, 0.043, 7.675], [1.785, 3.06, 7.974], [7.221, 2.867, 6.359], [5.222, 7.157, 13.167], [8.941, 8.957, 11.299], [1.906, 1.447, 7.907], [6.401, 8.564, 11.502], [3.696, 5.146, 13.703], [5.672, 4.278, 9.062], [8.533, 5.629, 18.265], [2.893, 6.148, 12.682], [3.459, 10.0, 9.021], [6.886, 2.916, 20.632], [0.466, 3.497, 7.048], [2.461, 7.602, 9.0], [1.502, 1.087, 18.117], [6.526, 1.433, 5.957], [1.341, 6.094, 12.19], [8.234, 2.994, 7.711], [7.495, 9.62, 11.002], [9.153, 5.465, 6.981], [6.214, 5.896, 12.863], [4.544, 0.157, 14.329], [6.089, 9.77, 7.191], [7.097, 0.5, 11.722], [4.974, 8.415, 12.221], [8.081, 5.749, 9.299], [0.035, 8.639, 11.225], [10.116, 2.541, 11.362], [5.876, 3.805, 6.572], [0.636, 0.249, 19.227], [0.634, 7.095, 11.118], [6.42, 5.684, 11.265], [1.101, 3.159, 11.028], [10.291, 7.312, 8.294], [7.688, 7.738, 7.769], [4.943, 3.433, 7.882], [1.698, 7.785, 18.449], [8.811, 6.591, 8.102], [9.366, 3.856, 6.829], [3.839, 0.305, 6.527], [3.792, 8.266, 11.131], [5.399, 0.698, 6.924], [2.308, 2.206, 11.609], [9.423, 7.871, 14.673], [7.463, 6.055, 13.828], [1.156, 4.602, 11.719], [8.754, 3.307, 11.926], [6.429, 1.579, 12.741], [5.242, 8.067, 8.981], [5.219, 4.706, 13.325], [0.586, 1.879, 16.999], [3.756, 8.474, 9.553], [8.5, 3.417, 5.439], [6.584, 8.789, 8.359], [4.98, 2.178, 12.191], [0.575, 6.521, 13.594], [1.533, 9.385, 7.378], [3.312, 3.668, 7.672], [7.314, 9.8, 9.408], [6.006, 0.928, 14.192], [0.505, 9.265, 9.771], [5.182, 1.82, 8.114], [0.462, 8.173, 14.141], [7.808, 3.578, 10.626], [3.437, 2.312, 12.794], [1.046, 8.33, 8.557], [0.541, 9.041, 12.727], [8.404, 9.656, 24.027], [4.906, 0.591, 25.554], [6.485, 4.886, 16.338], [0.054, 6.458, 18.086], [1.348, 4.853, 21.97], [5.006, 3.723, 20.113], [5.91, 0.655, 19.454], [7.163, 7.766, 16.548], [10.27, 1.126, 21.559], [10.152, 5.523, 23.745], [1.4, 4.404, 24.03], [3.154, 0.268, 23.742], [3.152, 5.515, 23.736], [2.442, 10.497, 17.336], [10.154, 0.273, 23.734], [4.553, 2.184, 21.289], [1.337, 3.641, 20.091], [6.654, 6.991, 25.127], [1.402, 0.59, 25.555], [3.145, 9.846, 20.135], [5.107, 9.141, 20.034], [1.399, 3.032, 25.505], [1.596, 2.159, 21.509], [8.4, 1.237, 22.131], [4.899, 3.033, 25.509], [6.517, 1.174, 21.576], [3.152, 2.989, 23.549], [4.685, 7.399, 21.199], [3.104, 0.783, 21.57], [8.401, 5.843, 25.561], [9.768, 9.708, 21.057], [7.017, 9.675, 21.066], [3.143, 4.749, 20.122], [1.583, 7.345, 21.415], [10.152, 8.246, 23.548], [6.653, 8.244, 23.544], [6.542, 6.382, 21.42], [10.154, 6.993, 25.133], [4.903, 5.842, 25.55], [4.573, 8.801, 18.157], [10.154, 2.997, 23.547], [6.568, 7.632, 19.564], [3.154, 6.988, 25.123], [3.153, 8.241, 23.54], [10.155, 1.74, 25.128], [6.655, 0.272, 23.737], [6.654, 1.738, 25.132], [1.226, 8.96, 20.087], [8.322, 7.451, 21.474], [8.404, 0.59, 25.555], [1.403, 9.655, 24.026], [3.154, 1.738, 25.133], [10.17, 6.319, 21.588], [4.994, 4.952, 21.95], [8.403, 8.285, 25.5], [3.134, 6.094, 21.636], [4.902, 8.283, 25.498], [8.405, 3.032, 25.502], [4.903, 4.4, 24.03], [6.654, 5.519, 23.738], [8.404, 4.407, 24.032], [0.146, 5.837, 16.152], [10.362, 5.18, 19.966], [8.423, 4.971, 21.794], [1.405, 8.283, 25.499], [4.904, 9.654, 24.026], [4.874, 10.231, 21.964], [6.677, 6.345, 17.87], [1.405, 5.842, 25.556], [5.211, 3.08, 18.243], [6.648, 2.993, 23.551], [0.897, 4.398, 18.05], [10.138, 7.576, 19.876], [6.585, 1.37, 17.784], [8.431, 3.968, 19.737], [6.502, 5.19, 19.788], [7.953, 2.558, 18.269], [8.416, 8.816, 20.004], [7.813, 10.286, 17.775], [8.48, 9.09, 16.253], [3.013, 3.671, 13.584], [4.439, 9.932, 15.741], [9.667, 8.258, 17.417], [0.772, 3.727, 16.239], [4.68, 4.393, 16.561], [7.692, 2.573, 12.95], [4.622, 5.764, 17.856], [9.948, 2.669, 20.242], [4.515, 9.653, 13.084], [9.264, 5.58, 14.466], [3.153, 8.793, 16.818], [1.49, 8.721, 15.182], [1.413, 10.139, 21.976], [2.33, 2.209, 18.958], [3.697, 5.645, 15.25], [9.55, 3.696, 15.466]]}, "structure_after_r2SCAN": {"cell_angstrom": [10.5, 10.5, 31.0], "elements": "O O Si O Si Si Si O O O O Si O O O O O O O Si O Si O Si O Si Si O O Si O Si O O O O O Si O O Si O Si Si O O Si O O O O Si Si O O O Si O Si O O O O O O O O Si O Si Si O Hf O O Hf O Hf O O Hf O Hf O O O O O Hf Hf O O Hf O O O O Hf O O Hf O O O O O O O Hf Hf O O O O Hf O Hf O Hf Hf O O Hf Hf Hf O O Hf O O Hf O Hf O O O O Hf O Hf O O O O O Te Zr O O Te O Te O O O Te Te O O O O Zr Te O O O O O", "tags": "011100011011011010010101011011011011110001000101111110110001100010011101221111111222212112211211212112111122122121222221122211212222211122112121111111111111111111111111", "positions_angstrom": [[1.367, 3.552, 9.47], [9.154, 4.706, 12.606], [6.952, 4.79, 9.989], [3.234, 1.192, 13.881], [2.68, 0.043, 7.675], [1.785, 3.06, 7.974], [7.221, 2.867, 6.359], [5.165, 7.107, 13.114], [8.915, 8.996, 11.3], [1.906, 1.447, 7.907], [6.381, 8.604, 11.546], [3.62, 5.157, 13.596], [5.672, 4.278, 9.062], [8.099, 5.776, 18.226], [2.874, 6.125, 12.508], [3.459, 10.0, 9.021], [6.462, 3.101, 20.609], [0.466, 3.497, 7.048], [2.461, 7.602, 9.0], [1.157, 1.242, 18.138], [6.526, 1.433, 5.957], [1.289, 6.113, 12.148], [8.234, 2.994, 7.711], [7.468, 9.653, 11.011], [9.153, 5.465, 6.981], [6.164, 5.85, 12.869], [4.432, 0.201, 14.334], [6.089, 9.77, 7.191], [7.062, 0.531, 11.739], [4.95, 8.417, 12.244], [8.081, 5.749, 9.299], [-0.001, 8.659, 11.207], [10.058, 2.559, 11.385], [5.876, 3.805, 6.572], [0.217, 0.41, 19.192], [0.536, 7.096, 11.097], [6.457, 5.65, 11.286], [1.034, 3.176, 11.018], [10.291, 7.312, 8.294], [7.688, 7.738, 7.769], [4.943, 3.433, 7.882], [1.255, 7.914, 18.456], [8.811, 6.591, 8.102], [9.366, 3.856, 6.829], [3.839, 0.305, 6.527], [3.78, 8.346, 11.137], [5.399, 0.698, 6.924], [2.246, 2.218, 11.56], [9.308, 7.897, 14.477], [7.318, 6.021, 13.95], [1.058, 4.611, 11.719], [8.686, 3.346, 11.893], [6.366, 1.618, 12.733], [5.242, 8.067, 8.981], [5.142, 4.673, 13.292], [0.309, 2.062, 17.002], [3.756, 8.474, 9.553], [8.5, 3.417, 5.439], [6.584, 8.789, 8.359], [4.918, 2.185, 12.148], [0.626, 6.573, 13.594], [1.533, 9.385, 7.378], [3.312, 3.668, 7.672], [7.314, 9.8, 9.408], [5.897, 0.97, 14.186], [0.505, 9.265, 9.771], [5.182, 1.82, 8.114], [0.362, 8.237, 14.09], [7.767, 3.519, 10.559], [3.369, 2.328, 12.734], [1.046, 8.33, 8.557], [0.554, 9.079, 12.677], [7.954, 9.908, 24.003], [4.456, 0.844, 25.53], [6.046, 4.961, 16.401], [-0.361, 6.617, 18.055], [0.904, 5.058, 21.948], [4.569, 3.9, 20.101], [5.634, 0.766, 19.395], [6.682, 7.93, 16.53], [9.83, 1.305, 21.536], [9.701, 5.776, 23.722], [0.949, 4.657, 24.007], [2.704, 0.52, 23.719], [2.702, 5.767, 23.712], [2.11, 10.66, 17.353], [9.704, 0.525, 23.711], [4.136, 2.357, 21.267], [0.895, 3.827, 20.118], [6.204, 7.243, 25.104], [0.952, 0.842, 25.532], [2.716, 9.983, 20.111], [4.683, 9.296, 20.055], [0.949, 3.284, 25.481], [1.134, 2.359, 21.554], [7.961, 1.419, 22.11], [4.448, 3.286, 25.485], [6.087, 1.354, 21.542], [2.701, 3.242, 23.525], [4.251, 7.574, 21.173], [2.649, 0.98, 21.494], [7.951, 6.096, 25.538], [9.335, 9.883, 21.054], [6.581, 9.828, 21.124], [2.706, 4.927, 20.111], [1.123, 7.532, 21.391], [9.702, 8.499, 23.524], [6.202, 8.497, 23.52], [6.14, 6.537, 21.391], [9.703, 7.246, 25.109], [4.453, 6.094, 25.526], [4.22, 8.967, 18.172], [9.704, 3.249, 23.524], [6.188, 7.794, 19.568], [2.704, 7.241, 25.1], [2.703, 8.493, 23.516], [9.704, 1.992, 25.105], [6.204, 0.524, 23.713], [6.204, 1.99, 25.109], [0.791, 9.123, 20.048], [7.891, 7.658, 21.459], [7.954, 0.842, 25.531], [0.953, 9.907, 24.002], [2.703, 1.99, 25.109], [9.713, 6.529, 21.556], [4.552, 5.151, 21.927], [7.952, 8.538, 25.477], [2.695, 6.285, 21.602], [4.452, 8.535, 25.474], [7.955, 3.284, 25.479], [4.452, 4.652, 24.006], [6.204, 5.772, 23.715], [7.953, 4.659, 24.009], [-0.103, 5.952, 16.159], [9.911, 5.376, 19.958], [7.955, 5.187, 21.772], [0.955, 8.536, 25.475], [4.454, 9.906, 24.003], [4.415, 10.436, 21.932], [6.244, 6.483, 17.836], [0.955, 6.095, 25.533], [4.792, 3.206, 18.264], [6.198, 3.245, 23.528], [0.474, 4.523, 18.089], [9.639, 7.781, 19.824], [6.166, 1.559, 17.718], [7.996, 4.13, 19.681], [6.066, 5.357, 19.749], [7.541, 2.708, 18.232], [7.965, 9.034, 20.001], [7.46, 10.512, 17.485], [8.032, 9.189, 16.155], [2.94, 3.675, 13.546], [4.188, 10.131, 15.811], [9.217, 8.354, 17.303], [0.575, 3.885, 16.267], [4.226, 4.552, 16.561], [7.617, 2.634, 12.939], [4.165, 5.951, 17.818], [9.51, 2.857, 20.231], [4.483, 9.552, 13.236], [9.2, 5.703, 14.344], [2.852, 8.995, 16.793], [1.282, 8.871, 15.194], [0.979, 10.337, 21.945], [1.957, 2.32, 19.074], [3.522, 5.749, 15.108], [9.477, 3.796, 15.291]]}, "run_times": ["melt and quench of 2 cells with the learned potential PET-MAD, 64 runs (168 atoms): 2,189 to 7,628 s each on 4 vCPUs (AMD EPYC, Intel Xeon).", "r²SCAN relaxation, 128 runs (168 atoms): 124 to 956 s each on 16 vCPUs (AMD EPYC, Intel Xeon).", "HSE06 single point, 3 runs (168 atoms): 392 to 545 s each on 16 vCPUs (AMD EPYC)."]}